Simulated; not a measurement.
{"title": "Diffusion of K through CuAl₂, by Al vacancies", "series": ["Guests in CuAl₂, on the Al site", "K in intermetallic compounds, on a host atom's site"], "method": "Plane-wave PAW DFT in our DFT code, in a neutral periodic cell of the ideal crystal, of fixed size, at 0 K, with no zero-point energy or spin–orbit coupling. The learned potential PET-MAD-S 1.6 proposed starting structures, and gives none of the values. r²SCAN relaxed them with quicker settings: a 2×2×2 k-mesh, a smearing of 0.2 eV, coarser grids, larger cores for a host's late metals, and plane waves that fade out around 390 eV. r²SCAN's energies are single points at those structures, on a 6×6×5 mesh (interpolated from a coarser one) with that cutoff at 450 eV and a search for lower electronic and magnetic states, and are extrapolated from a smearing of 0.1 eV to none. PBEsol, RPBE and optB86b-vdW gave single points on the coarse mesh, with spin only where r²SCAN has moments and with those structures stretched to each one's own lattice, and take r²SCAN's correction for the mesh.", "search": "The potential found 22 forms and tried 86 paths between them. r²SCAN then made 15 relaxations, screened the saddles that could matter by single points, and made 11 climbing-image elastic bands, from bent starts. No saddle's vibrations were calculated. The search allows one vacancy, within 5.9 Å of the guest, and at most one host atom on a wrong site, so it leaves out clusters of vacancies. This is diffusion through the perfect lattice, while in a real film grain boundaries are often much faster.", "definitions": "The migration barrier is the highest saddle of the lowest path found on which the guest can travel without end, over the defect's lowest form. The pair has to travel as a whole, so the vacancy must also get round the guest, or leave it and come back. A binding energy is positive where the two attract. The activation energies are the highest saddle over the lone guest on its site, with and without the cost of making the vacancy, and hold at low temperature while few guests are paired. But where a vacancy costs less than the binding energy, most guests on these sites are paired in equilibrium, so the one with equilibrium vacancies counts from the pair, and equals the migration barrier. Clusters aren't allowed for. A guest that prefers another sort of site has to pay that difference too. A removed host atom goes to a reservoir at either of two limits. Each is where the host meets that pure element (face-centred cubic Cu; face-centred cubic Al) or, if that comes first, where the other element's vacancies cost nothing. Each method has its own limits, which are named as in r²SCAN. These are outer bounds, which ignore antisites, the host's other compounds and any that the guest would form. A relaxation volume is by how much the defect would swell the crystal at a fixed shape (which the bulk modulus also assumes), and directions are on the conventional cell's three axes.", "known_errors": "Against measurements, the main method's activation energies with equilibrium vacancies, taken at a pure element's chemical potential or midway between the two and not at these records' narrower limits, were 51% off on average (2.25 eV, and at worst 101% too high, for Mo in MoSi₂) for 10 cases in TiC, ZrC, NbC, NiAl, MoSi₂, TiSi₂, CoSi₂ and TiN, and 9 were too high. That misses our mark for the values. The other functionals erred alike. The cell's size and the search's limits explain a part. The rest, which wasn't tested, is probably that real samples are off stoichiometry, and diffuse by clusters of defects or along boundaries. So diffusion in a real film may be many decades faster. The barrier wasn't checked apart from the other terms. In tests, a final mesh 1.6 times as dense moved 9 barriers by 0.01 eV on average (0.4% of their size, and 0.03 eV at most), and 21 vacancies' formation energies by 0.03 eV on average (1.4% of their size, and 0.13 eV at most). Cells of twice the size moved 14 barriers by 0.09 eV on average (3.0% of their size, and 0.39 eV at most), and 12 vacancies' formation energies by 0.07 eV on average (2.3% of their size, and 0.29 eV at most). VASP in our DFT code's place moved 7 barriers by 0.01 eV on average (0.3% of their size, and 0.02 eV at most), and 4 vacancies' formation energies by 0.01 eV on average (0.3% of their size, and 0.02 eV at most). The search can miss a lower path or form. Of 53 routes that a test searched again, twice as hard and with other potentials, 4 ended with a saddle or a resting form over 0.1 eV lower, and 2 with one that much higher, by up to 23% of the barrier. Binding energies are less sure in proportion. The denser mesh moved 7 of them by 0.03 eV on average (9% of their size, and 0.06 eV at most), and the larger cells moved 10 by 0.04 eV (10%, and 0.14 eV at most).", "host": {"name": "CuAl₂", "structure": "the θ phase", "space_group": "I4/mcm (140)", "r²SCAN lattice constants, Å": [6.001, 6.001, 4.801], "r²SCAN bulk modulus, GPa": 114, "supercell": "96 sites, at least 12 Å from their images", "formation energy, eV per atom": {"r²SCAN": -0.16, "PBEsol": -0.17, "RPBE": -0.15, "optB86b-vdW": -0.16}, "r²SCAN mean Bader charges, e": {"Cu": -2.1, "Al": 1.06}, "r²SCAN chemical potentials, in eV from the pure elements'": {"Cu-rich": {"Cu": 0.0, "Al": -0.24}, "Al-rich": {"Cu": -0.48, "Al": 0.0}}}, "values": {"migration barrier, eV": {"r²SCAN": 1.8, "PBEsol": 1.83, "RPBE": 1.78, "optB86b-vdW": 1.74}, "vacancy's formation energy, eV": {"against pure Al": {"r²SCAN": 1.33, "PBEsol": 1.5, "RPBE": 1.3, "optB86b-vdW": 1.4}, "Cu-rich": {"r²SCAN": 1.09, "PBEsol": 1.24, "RPBE": 1.07, "optB86b-vdW": 1.16}, "Al-rich": {"r²SCAN": 1.33, "PBEsol": 1.5, "RPBE": 1.3, "optB86b-vdW": 1.4}}, "activation energy with equilibrium vacancies, eV": {"Cu-rich": {"r²SCAN": 1.8, "PBEsol": 1.83, "RPBE": 1.78, "optB86b-vdW": 1.74}, "Al-rich": {"r²SCAN": 1.8, "PBEsol": 1.87, "RPBE": 1.78, "optB86b-vdW": 1.74}}, "binding energy of the lowest pair, eV": {"r²SCAN": 1.4, "PBEsol": 1.46, "RPBE": 1.4, "optB86b-vdW": 1.39}, "activation energy at a fixed concentration of vacancies, eV": {"r²SCAN": 0.4, "PBEsol": 0.37, "RPBE": 0.38, "optB86b-vdW": 0.34}, "the path's highest hop that moves the guest": {"in which": "the guest moves 2.58 Å", "its top over the lowest pair, eV": {"r²SCAN": 1.19, "PBEsol": 1.22, "RPBE": 1.19, "optB86b-vdW": 1.2}}, "directions": "That barrier is for travel along [0 0 1] or any equivalent. A vacancy that goes further than 5.9 Å from the guest wasn't tried, and might open more directions at that barrier.", "migration barrier in all three dimensions (an upper bound), eV": {"r²SCAN": 1.95, "PBEsol": 2.07, "RPBE": 1.83, "optB86b-vdW": 1.88}, "agreement": "r²SCAN, PBEsol, RPBE and optB86b-vdW put the migration barrier from 1.74 to 1.83 eV, a spread of 5% of r²SCAN's value."}, "rates": {"about": "Each is log₁₀ of a rate in s⁻¹, as ν exp(−E/kT) with that functional's energy. ν is 3.9 THz, the frequency in a sine-shaped well of the limiting hop's r²SCAN height, length and mass. That leaves out the entropy and the number of equivalent hops, which can add two or more decades, and an error of 0.1 eV is 0.75 decades at 400 °C.", "one pair's passages over the highest saddle": {"100 °C": {"r²SCAN": -11.7, "PBEsol": -12.2, "RPBE": -11.4, "optB86b-vdW": -10.9}, "400 °C": {"r²SCAN": -0.9, "PBEsol": -1.1, "RPBE": -0.7, "optB86b-vdW": -0.4}, "800 °C": {"r²SCAN": 4.2, "PBEsol": 4.0, "RPBE": 4.2, "optB86b-vdW": 4.4}}}, "the lowest form, in r²SCAN": {"form": "The guest lies off the sites, 1.35 Å from the nearest. Empty sites: Al (1.3 Å from the guest), Al (1.4 Å from the guest).", "guest's nearest atoms' distances, Å": {"Al": [2.95, 2.95, 2.95, 2.95, 3.07, 3.07, 3.61, 3.61, 3.61, 3.61], "Cu": [3.24, 3.24, 3.24, 3.24, 3.24, 3.24, 3.24, 3.24]}, "guest's moment, μB": 0.0, "relaxation volume, Å³": 7.8, "atoms around the guest (x y z from it, Å)": "Al 1.00 0.99 -2.60; Al -0.99 -1.00 -2.60; Al 0.99 0.99 2.60; Al -0.99 -1.00 2.60; Al 2.17 2.17 0.00; Al -2.17 -2.17 0.00; Cu 0.08 3.00 -1.21; Cu -3.00 -0.08 -1.21; Cu 0.08 3.00 1.21; Cu -3.00 -0.08 1.21; Cu 3.00 0.07 -1.21; Cu -0.07 -3.00 -1.21; Cu -0.07 -3.00 1.21; Cu 3.00 0.07 1.21"}, "the highest saddle, in r²SCAN": {"on a hop in which": "an atom of Al moves 2.52 Å", "that atom's nearest atoms' distances, Å": {"Cu": [2.33, 2.33], "Al": [2.8, 2.8, 2.8, 2.8]}, "guest's nearest atoms' distances, Å": {"Cu": [2.84, 2.84, 2.86, 2.86], "Al": [2.98, 3.04, 3.04, 3.07, 3.07, 3.11, 3.11, 3.2, 3.27, 3.57, 3.57]}, "guest's moment, μB": 0.0, "relaxation volume, Å³": 17.8, "atoms around the guest (x y z from it, Å)": "Cu 2.48 0.70 1.21; Cu -0.70 -2.48 1.21; Cu -0.71 -2.47 -1.26; Cu 2.47 0.71 -1.26; Al -2.11 2.11 -0.03; Al -1.64 -0.32 2.54; Al 0.32 1.64 2.54; Al -1.62 -0.31 -2.58; Al 0.31 1.62 -2.58; Al 1.46 2.74 -0.02; Al -2.74 -1.46 -0.02; Al 1.43 -1.43 -2.48; Al 1.53 -1.53 2.45"}, "path": {"about": "Energies here are r²SCAN's with the quicker settings, over form A, which is the lowest with the final ones. These hops can be repeated without end, and each round advances the guest by 2.4 Å along [0 0 1] on average.", "forms": {"A": {"energy, eV": 0.0, "form": "The guest lies off the sites, 1.35 Å from the nearest. Empty sites: Al (1.3 Å from the guest), Al (1.4 Å from the guest)."}, "B": {"energy, eV": 0.95, "form": "The guest is on a site of Al, 0.3 Å from its centre. Empty site: Al (2.7 Å from the guest)."}, "C": {"energy, eV": 1.29, "form": "The guest is on a site of Al, 0.42 Å from its centre. Empty site: Al (5.2 Å from the guest)."}, "D": {"energy, eV": 1.28, "form": "The guest is on a site of Al, 0.44 Å from its centre. Empty or shared sites: Al (2.3 Å from the guest), Al (6.2 Å from the guest). An atom of Al (3.0 Å from the guest) lies off the sites, 2.42 Å from an atom of Cu."}}, "hops": [{"from": "B", "to": "C", "in which": "an atom of Al moves 2.49 Å", "top, eV": 1.52}, {"from": "C", "to": "D", "in which": "an atom of Al moves 2.52 Å", "top, eV": 1.81}, {"from": "D", "to": "C", "in which": "an atom of Al moves 2.52 Å", "top, eV": 1.81}, {"from": "C", "to": "B", "in which": "an atom of Al moves 2.49 Å", "top, eV": 1.52}, {"from": "B", "to": "B", "in which": "the guest moves 2.58 Å", "top, eV": 1.19}]}, "run_times": ["r²SCAN relaxation of the perfect supercell, in our DFT code (96 atoms): 31 s on 16 vCPUs (AMD EPYC).", "r²SCAN single points at the full cutoff, on the fine mesh with a search for lower electronic states, and on the coarse mesh, in our DFT code, 2 runs (95 to 96 atoms): 381 to 420 s each on 16 vCPUs (AMD EPYC).", "single points in PBEsol, RPBE, optB86b-vdW, in our DFT code, 2 runs (95 to 96 atoms): 53 to 61 s each on 8 vCPUs (AMD EPYC).", "relaxations of a reference crystal or molecule in each functional, in our DFT code, 8 runs (1 to 6 atoms): 5 to 119 s each on 8 vCPUs (AMD EPYC).", "a search for forms and paths with the learned potential PET-MAD-S 1.6, which only proposes structures (95 atoms): 322 s on 8 vCPUs (Intel Xeon).", "a stretch of the search for the lowest path, which is many r²SCAN relaxations and elastic bands, in our DFT code (95 atoms): 228 s on one H100.", "r²SCAN single points at the full cutoff, on the fine mesh with a search for lower electronic states, and on the coarse mesh, in our DFT code, 8 runs (95 to 96 atoms): 28 to 40 s each on one H100.", "single points in PBEsol, RPBE, optB86b-vdW, in our DFT code, 2 runs (95 to 96 atoms): 16 to 28 s each on one H100.", "a search for single sites' forms with the learned potential PET-MAD-S 1.6, which only proposes structures, 2 runs (95 to 96 atoms): 92 to 171 s each on 4 vCPUs (Intel Xeon).", "r²SCAN relaxations of one site, in our DFT code, 2 runs (95 to 96 atoms): 47 to 51 s each on 8 vCPUs (AMD EPYC, Intel Xeon 6975P-C)."]}